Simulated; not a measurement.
{"formula": "Ti5S8", "space_group": "C2/m", "property": "plasma frequency and Fermi velocity", "method": {"name": "r²SCAN", "program": "The DFT code and BoltzTraP2 26.3.1", "known_error": "In our tests on 28 metals, its plasma frequencies missed the measured ones by 13% in the median and were mostly too high, most of all in the magnets Fe and FeSn, at 1.7 and 2.6 times the measured."}, "notes": ["BoltzTraP2 interpolated the bands from 914 irreducible k-points. The sums over the Fermi surface are at 300 K, without spin–orbit coupling. The plasma frequency is Drude's, unscreened. All electrons are taken to have one mean free path λ, which isn't calculated. Correlations that make electrons heavier are left out.", "These are the figures of the magnetic order that is given, and can change much with that order."], "caution": "The crystal's structure or ground state is in some doubt; see the notes after the results.", "values": {"plasma_frequency_eV": 1.58, "rms_fermi_velocity_1e5_m_per_s": 2.23, "resistivity_times_mean_free_path_1e-16_ohm_m2": 46.7, "lowest_plasma_frequency_eV": 1.04, "highest_plasma_frequency_eV": 2.15, "resistivity_times_mean_free_path_along_best_axis_1e-16_ohm_m2": 26.8, "resistivity_times_mean_free_path_along_worst_axis_1e-16_ohm_m2": 97.0}, "structure": {"cell": {"a": 11.538, "b": 6.882, "c": 8.232, "beta": 133.81}, "sites": [["Ti", "2a", 0, 0, 0], ["Ti", "4h", 0, 0.2644, 0.5], ["Ti", "4i", 0.2559, 0, 0.0108], ["S", "4i", 0.0352, 0, 0.3304], ["S", "4i", 0.4587, 0, 0.6671], ["S", "8j", 0.2082, 0.2491, 0.1697]], "relaxed_in": "r²SCAN", "starting_structure": "a calculated one from the Materials Project"}, "ground_state": {"method": "r²SCAN", "program": "dft", "energy_above_hull_meV_per_atom": 2, "magnetic_order": "antiferromagnetic", "kind_of_order_is_decided_in_this_method": false}, "notes_on_the_results": {"notes": ["The plasma frequency is 2.15 eV along b, 1.35 at 2° from the normal to the ab plane and 1.04 at 2° from a, with a root mean square of 1.58. On their own k-mesh, these sums have 0.35 states per eV and atom at the Fermi level.", "The resistivity times λ is 26.8 × 10⁻¹⁶ Ω m² along b, 59.9 normal to the ab plane and 97.0 along a, with a harmonic mean of 46.7.", "The remaining notes are on the crystal's structure and ground state.", "Learned potentials relaxed some other structures of this formula and put them higher, and DFT didn't calculate them, so one may still be lower.", "The magnetic order is undecided, since the lowest states are too close to rank with confidence. Only some starts reach its moments, and DFT often gives such a metal moments that the real one lacks, so this one's may not be real."]}, "run_times": {"this_property": ["r²SCAN single point with band energies, 9 runs (26 atoms, 180 k-points, spin-polarised): from 49 s (bands at 53 k-points) to 3.5 min (bands at 305 k-points) on 16 vCPUs, summing to 18 min.", "BoltzTraP2, band interpolation and Boltzmann transport, 4 runs (26 atoms): from 4 s (20 bands, 53 irreducible k-points) to 9 s (22 bands, 914 irreducible k-points) on 4 vCPUs (AMD EPYC), summing to 23 s.", "Together these used 4.7 vCPU-hours."]}}